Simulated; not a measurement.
{"formula": "C16H10CdN4O4S2", "space_group": "P-1", "property": "band gap", "method": {"name": "HSE06, without phonons or spin–orbit coupling, but for the values that name the coupling", "program": "dft", "known_error": "In our tests on 150 semiconductors to which it gave 1 to 4 eV, HSE06 missed the measured gap by 0.3 eV on average, and was up to about 1 eV too narrow in ionic ones."}, "notes": ["Coordinates of k are in the reciprocal axes of the conventional cell."], "values": {"band_gap_eV": 3.69, "gap_type": "direct", "valence_top_at": "zone-boundary point k = (0.5, 0.5, 0.5)", "conduction_bottom_at": "zone-boundary point k = (0.5, 0.5, 0.5)", "least_direct_gap_eV": 3.69, "band_gap_with_spin_orbit_eV": 3.69}, "structure": {"cell": {"a": 8.248, "b": 9.696, "c": 10.641, "alpha": 77.69, "beta": 83.65, "gamma": 77.16}, "sites": [["Cd", "2i", 0.2339, 0.0419, 0.4913], ["C", "2i", 0.0117, 0.2753, 0.2704], ["C", "2i", 0.0599, 0.5065, 0.3056], ["C", "2i", 0.0669, 0.6425, 0.3234], ["C", "2i", 0.1531, 0.38, 0.3777], ["C", "2i", 0.1743, 0.652, 0.4126], ["C", "2i", 0.1796, 0.7924, 0.4434], ["C", "2i", 0.2635, 0.3915, 0.4636], ["C", "2i", 0.2737, 0.5269, 0.4794], ["C", "2i", 0.2771, 0.9268, 0.0651], ["C", "2i", 0.3412, 0.9676, 0.1629], ["C", "2i", 0.4034, 0.2107, 0.851], ["C", "2i", 0.3748, 0.8188, 1.0053], ["C", "2i", 0.4329, 0.0466, 0.6945], ["C", "2i", 0.4656, 0.2492, 0.9509], ["C", "2i", 0.4575, 0.6833, 0.8579], ["C", "2i", 0.5007, 0.0997, 0.7944], ["O", "2i", 0.0734, 0.9052, 0.4007], ["O", "2i", 0.2808, 0.0988, 0.6708], ["O", "2i", 0.2907, 0.7977, 0.5146], ["O", "2i", 0.4763, 0.0471, 0.3626], ["N", "2i", 0.0382, 0.828, 0.7693], ["N", "2i", 0.1229, 0.2529, 0.3575], ["N", "2i", 0.334, 0.7762, 0.9], ["N", "2i", 0.4518, 0.6263, 0.7544], ["H", "2i", -0.0114, 0.7397, 0.2742], ["H", "2i", -0.0022, 0.9315, 0.7231], ["H", "2i", 0.1407, 0.8071, 0.8237], ["H", "2i", 0.1566, 0.9823, 0.03], ["H", "2i", 0.2799, 0.2594, 0.819], ["H", "2i", 0.2722, 0.0572, 0.2049], ["H", "2i", 0.3384, 0.2958, 0.5178], ["H", "2i", 0.3568, 0.5375, 0.547], ["H", "2i", 0.3812, 0.6893, 0.6824], ["H", "2i", 0.4413, 0.4327, 0.2782], ["S", "2i", 0.0654, 0.5414, 0.7927], ["S", "2i", 0.3655, 0.3668, 0.0516]], "relaxed_in": "r²SCAN+rVV10", "starting_structure": "a measured one from the Crystallography Open Database"}, "ground_state": {"method": "r²SCAN+rVV10", "program": "dft", "energy_above_hull_meV_per_atom": 189, "band_gap_eV": 2.99, "magnetic_order": "none"}, "notes_on_the_results": {"notes": ["Spin–orbit coupling doesn't change the gap in r²SCAN on this structure, and so is taken not to change HSE06's.", "The remaining notes are on the crystal's structure and ground state.", "Its volume ends 6% smaller than in the measured structure from which it began. The calculation leaves out thermal and zero-point expansion."]}, "run_times": {"this_property": ["HSE06 single point with band energies (74 atoms, 12 k-points, bands at 6 k-points): 60 s on 32 vCPUs (AMD EPYC).", "r²SCAN single point, 2 runs (74 atoms): 9 s (12 k-points) and 29 s (60 k-points) on 16 vCPUs (AMD EPYC).", "r²SCAN single point with band energies, 3 runs (74 atoms, 12 k-points): from 28 s (bands at 30 k-points) to 44 s (bands at 96 k-points) on 16 vCPUs (AMD EPYC), summing to 1.7 min.", "r²SCAN+SOC single point with band energies (74 atoms, 12 k-points, with a search for the band edges over many further k-points): 47 s on 16 vCPUs (AMD EPYC).", "Together these used 82 vCPU-minutes.", "Of these, the runs added for a study of the band edges with spin–orbit coupling (methods run: r²SCAN, r²SCAN+SOC) used 50 vCPU-minutes.", "A calculation may also rest on runs that weren't added for it."]}}